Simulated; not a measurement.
{"formula": "Mg2Ge", "space_group": "Fm-3m", "property": "relaxed structure and ground state", "method": {"name": "r²SCAN-L", "program": "VASP 6.6.1", "in_general": "The crystal is relaxed with density functional theory in VASP, a plane-wave PAW code, using r²SCAN-L, a meta-GGA functional that takes the density's Laplacian in place of the orbitals' kinetic energy, with spin. DFT starts from a learned potential's guess (PET-MAD or PET-OMat) where that lies near the starting structure, and from the starting structure too where the guess goes far. A few collinear magnetic orders are tried wherever a moment survives, and the relaxation keeps the starting symmetry unless such an order lowers it. All this is at 0 K, for perfectly ordered crystals, without zero-point energy, spin–orbit coupling, a Hubbard U or long-range dispersion forces. VASP gives the energies, forces and stresses, and our own optimiser moves the atoms and the cell, with the stress corrected for the finite cutoff. With moments it converges badly in VASP at these settings. In our tests on 16 small magnets a tenth of its runs failed, and only four crystals had a result after four or more hours on 16 CPUs. Four elements that it doesn't take here converged in it to energies that seem too low by over 0.1 eV per atom, and a compound could do the same.", "caveats": ["In our tests this functional took one or more elements, which it isn't run on, to energies that seem too low by over 0.1 eV per atom. A compound could do the same."]}, "structure": {"cell": {"a": 6.331}, "sites": [["Mg", "8c", 0.25, 0.25, 0.25], ["Ge", "4a", 0, 0, 0]], "relaxed_in": "r²SCAN-L", "starting_structure": "a measured one from the Crystallography Open Database", "before_relaxation": {"space_group": "Fm-3m", "cell": {"a": 6.378}, "sites": [["Mg", "8c", 0.25, 0.25, 0.25], ["Ge", "4a", 0, 0, 0]]}}, "values": {"volume_Å3_per_atom": 21.15, "density_g_per_cm3": 3.17, "formation_energy_eV_per_atom": -0.329, "band_gap_eV": 0.42, "least_direct_gap_eV": 1.61, "magnetic_order": "none"}, "measured": ["Measured at an unlisted temperature: a = 6.378 Å (Wyckoff, Crystal Structures, volume 1, 1963; COD 9009014). That cell is probably in the old kX units, and so may be 0.2% too short. The relaxed volume is 2.2% smaller."], "notes_on_the_results": {"notes": ["Relaxed Mg₂Ge: space group Fm-3m, 3 atoms in the primitive cell, 21.15 Å³ per atom, 3.17 g/cm³", "Neighbours: Mg has 4 Ge at 2.74 Å and 6 Mg at 3.17 Å. Ge has 8 Mg at 2.74 Å [cube].", "Formation energy: −0.329 eV per atom, from hcp Mg (space group P6_3/mmc) and Ge (space group Fd-3m).", "Magnetism: no moments survive from a start with parallel spins.", "Band gap (r²SCAN-L): 0.42 eV, indirect, from Γ to X. The least direct gap is 1.61 eV, at Γ."]}, "run_times": {"this_calculation": ["The learned potential PET-MAD, first guess at the structure, which DFT may not use (3 atoms): 15 s on 4 vCPUs (AMD EPYC).", "VASP, r²SCAN-L single point, 2 runs (3 atoms): 3.6 min (4×4×4 k-mesh, spin-polarised, light settings) and 6.0 min (7×7×7 k-mesh) on 4 vCPUs.", "The learned potential PET-OMat, finite-difference Hessian to precondition DFT's relaxation, 2 runs (3 atoms): 11 to 14 s each on 4 vCPUs.", "VASP, r²SCAN-L relaxation, 2 runs (3 atoms): 6.3 min (7×7×7 k-mesh, 2 steps) and 10 min (5×5×5 k-mesh, 3 steps) on 4 vCPUs (Intel Xeon).", "VASP, r²SCAN-L single point with band energies (3 atoms, 7×7×7 k-mesh, bands at 118 k-points): 5.5 min on 4 vCPUs (AMD EPYC).", "Together these used 2.1 vCPU-hours."]}}